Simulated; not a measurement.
{"formula": "YCoZn2", "space_group": "Cmcm", "property": "magnetic ordering temperature, exchange couplings and magnons", "method": {"name": "r²SCAN linear response, with a classical Monte Carlo", "program": "The DFT code and UppASD 6.0.2"}, "notes": ["The spins are turned slightly, with all the electrons free to relax, and the energy is mapped on E = −Σ J e·e over pairs of unit vectors, so a positive J favours parallel spins.", "The model leaves out anisotropy, which can hold a collinear order against a small gain.", "The Curie–Weiss temperature is much rougher than an ordering temperature, and can have the wrong sign where couplings compete.", "A coupling's neighbours are the number of such pairs that an atom of its first site has, on average.", "The remaining notes are on the crystal's structure and ground state.", "r²SCAN puts the magnetic metals Cr, Fe and Co too low in energy beside many of their compounds, so one that has been made can seem unstable, most of all where that element is among its competing phases.", "r²SCAN can give a metal moments that are too large, or that the real one lacks, and can choose the wrong order."], "caution": "Some of these results are doubtful; see the notes after them.", "structure": {"cell": {"a": 3.803, "b": 9.677, "c": 7.44}, "sites": [["Y", "4c", 0, 0.0608, 0.25], ["Co", "4c", 0, 0.7805, 0.25], ["Zn", "8f", 0, 0.3447, 0.0517]], "relaxed_in": "r²SCAN", "starting_structure": "a calculated one from the Alexandria database"}, "values": {"neel_temperature_K": null, "mean_field_temperature_K": null, "curie_weiss_temperature_K": 331, "model_keeps_the_order": false, "magnon_bandwidth_meV": null, "mean_spins_with_what_they_induce_μB": {"Co": 1.04}, "chief_couplings": [{"pair": "Co–Co", "distance_Å": 3.8, "neighbours": 2, "spins": "parallel", "J_meV": 24.1}, {"pair": "Co–Co", "distance_Å": 4.22, "neighbours": 4, "spins": "opposed", "J_meV": -3.9}, {"pair": "Co–Co", "distance_Å": 5.2, "neighbours": 4, "spins": "opposed", "J_meV": 2.8}, {"pair": "Co–Co", "distance_Å": 6.58, "neighbours": 2, "spins": "parallel", "J_meV": 5.3}, {"pair": "Co–Co", "distance_Å": 7.44, "neighbours": 2, "spins": "parallel", "J_meV": 3.7}, {"pair": "Co–Co", "distance_Å": 7.6, "neighbours": 2, "spins": "parallel", "J_meV": -3.3}, {"pair": "Co–Co", "distance_Å": 7.6, "neighbours": 4, "spins": "parallel", "J_meV": 2.4}]}, "ground_state": {"method": "r²SCAN", "program": "dft", "energy_above_hull_meV_per_atom": 118, "magnetic_order": "antiferromagnetic"}, "notes_on_the_results": {"notes": ["In this calculation it is a metal.", "All of one atom's couplings add up to: Co +81.8 meV. In such a sum each counts as positive where it favours this order. The model fades them out between 12 and 24 Å, and each sum is of the faded ones, though the chief couplings are given whole. In the model, parallel spins lie 1.9 meV per spin below this order, with the structure held.", "Cooled in UppASD, the model ends in another collinear order, 1.9 meV per spin below this order. That gain is 4.5% of the cooled state's energy. In that state the Co–Co pairs at 4.22 Å that are opposed in this order have a mean cosine of +1.00, and the Co–Co pairs at 5.20 Å that are opposed in this order have a mean cosine of +1.00.", "In a classical Monte Carlo (UppASD) the cooled state orders at 227 K, against 331 K in mean field. Since that state isn't the collinear order that was calculated, neither of its temperatures is given as a value. Couplings from small turns may not hold so far from the calculated order, so they suggest only that turning some spins would lower it. Moments this small change their size as they turn, which the model leaves out, so the temperatures may be wrong by a factor of two or more.", "The response is on a k-mesh of 455 points, with a smearing of 0.1 eV.", "A metal's distant couplings converge slowly. In our test on 142 metals of up to 16 atoms, by the force theorem, a k-mesh 1.5 times as fine, with the couplings faded out by 36 Å, changed the mean-field temperature by a median 1%. It changed those stiffnesses and magnon speeds that we would give as values by a median 3%, and one in ten by over 14%, and it reversed the order's stability against small turns in 9 of the metals."]}, "run_times": {"this_property": ["r²SCAN single point (16 atoms, 60 k-points, spin-polarised, light settings): 8 s on 4 vCPUs (AMD EPYC).", "r²SCAN single point with exchange couplings (16 atoms, 455 k-points, spin-polarised): 16 min on 16 vCPUs (Intel Xeon).", "UppASD, classical Heisenberg Monte Carlo temperature scan with the model's ground state (4 spins and 1,696 couplings per cell, supercells of some thousands of spins): 7.5 min on 2 vCPUs (AMD EPYC).", "Together these used 4.5 vCPU-hours."]}}